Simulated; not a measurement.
{"formula": "HfZrMn4", "space_group": "P6_3mc", "property": "Bader charges", "method": {"name": "r²SCAN, with Bader's analysis of the density", "program": "our DFT code", "known_error": "In our tests on over 100 crystals, our DFT code's and VASP's mean charges of an element differed by 0.01 e in the median, and by about 0.3 e at most, in perchlorates, where our DFT code's match a calculation with all the electrons."}, "notes": ["A Bader charge is not an oxidation state: in a salt it's usually smaller, and in an alloy it also counts how the atoms share the space.", "Our own script averages the atoms' charges, and gives any maximum of the density on a bond between two like atoms of a non-metal or metalloid to those atoms.", "Electrons between the atoms, as in an electride, count as an atom's unless the density has a maximum there.", "The values leave out spin–orbit coupling.", "The remaining notes are on the crystal's structure and ground state.", "r²SCAN can give a metal moments that are too large, or that the real one lacks, and can choose the wrong order.", "r²SCAN's large moments on Mn made several metals' volumes over 5% too large in our tests."], "caution": "The crystal's structure or ground state is in some doubt; see the notes after the results.", "values": {"mean_charges_e": {"Hf": 1.07, "Zr": 1.18, "Mn": -0.56}, "mean_basin_volumes_Å3": {"Hf": 16.4, "Zr": 15.6, "Mn": 16.3}}, "structure": {"cell": {"a": 5.196, "c": 8.325}, "sites": [["Hf", "2b", "1/3", "2/3", 0], ["Zr", "2b", "1/3", "2/3", 0.3628], ["Mn", "2a", 0, 0, 0.4322], ["Mn", "6c", 0.1709, 0.8291, 0.6813]], "relaxed_in": "r²SCAN", "starting_structure": "a calculated one, made by putting other elements into a structure from the Materials Project or the Crystallography Open Database and relaxing it with the learned potential PET-OMat"}, "ground_state": {"method": "r²SCAN", "program": "our DFT code", "energy_above_hull_meV_per_atom": 3, "magnetic_order": "antiferromagnetic"}, "notes_on_the_results": {"notes": ["The remaining notes are on the crystal's structure and ground state.", "A non-collinear magnetic order, of which none was calculated, is likely to be lower.", "In its magnetic order, a distortion strains the crystal by up to 1.3% and shifts atoms by up to 0.07 Å, which is averaged out in the structure that is given."]}, "run_times": {"this_property": ["Our DFT code, r²SCAN single point with Bader charges (24 atoms, 224 k-points, spin-polarised): 2.1 min on 16 vCPUs (AMD EPYC)."]}}